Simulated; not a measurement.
{"formula": "RbCaNbS4", "space_group": "P2_1/m", "property": "refractive index and optical absorption", "method": {"name": "r²SCAN+rVV10 by independent particles, moved to HSE06's gap, without excitons, local fields, phonons or spin–orbit coupling", "program": "dft", "known_error": "In our tests on 54 crystals with direct gaps over 1.2 eV, it missed the refractive index measured below the gap by 3% on average, while Abbe numbers were about a quarter too high, and absorption near the edge was often only half the measured."}, "notes": ["The onsets share the error of HSE06's gap. In our tests on 150 semiconductors to which it gave 1 to 4 eV, HSE06 missed the measured gap by 0.3 eV on average, and was up to about 1 eV too narrow in ionic ones.", "The remaining notes are on the crystal's structure and ground state.", "The gap in r²SCAN+rVV10 is typically 20 to 30% too narrow, by our tests."], "values": {"refractive_index_at_long_wavelengths": 2.23, "electronic_permittivity": 4.97, "refractive_index_at_589_nm": 2.38, "refractive_index_at_589_nm_by_polarisation": {"nearly perpendicular to the ab plane": 2.32, "along b": 2.38, "at 6° from a": 2.44}, "birefringence_at_long_wavelengths": 0.091, "birefringence_at_589_nm": 0.118, "abbe_number": 10, "onset_of_direct_absorption_at_1_per_μm_eV": 3.3, "onset_above_band_gap_eV": 0.34, "onset_of_direct_absorption_at_10_per_μm_eV": 3.43, "direct_absorption_at_589_nm_per_μm": 0, "efficiency_of_an_ideal_solar_cell_0.5_μm_thick_by_direct_absorption_percent": 2.3}, "structure": {"cell": {"a": 6.73, "b": 6.843, "c": 8.955, "beta": 108.02}, "sites": [["Rb", "2e", 0.2375, 0.25, 0.4393], ["Ca", "2e", 0.2763, 0.25, 0.9501], ["Nb", "2e", 0.7237, 0.25, 0.8265], ["S", "2e", 0.9235, 0.25, 0.6632], ["S", "2e", 0.9321, 0.25, 0.0772], ["S", "4f", 0.5022, 0.0073, 0.2129]], "relaxed_in": "r²SCAN+rVV10", "starting_structure": "a calculated one from the Alexandria database"}, "ground_state": {"method": "r²SCAN+rVV10", "program": "dft", "energy_above_hull_meV_per_atom": 41, "magnetic_order": "none"}, "notes_on_the_results": {"notes": ["Every transition is moved up by 0.62 eV, which makes the least direct gap 3.03 eV, as in HSE06. The band gap in HSE06 is 2.96 eV, and without phonons nothing is absorbed between the two.", "The transition across r²SCAN+rVV10's least direct gap, at Γ, is forbidden or nearly so: its Kane energy 2|p|²/m is under 0.01 eV. The first transition at that point whose mean Kane energy is 1 eV or more lies 0.40 eV higher.", "Some polarisation reaches 1 per μm at 3.26 eV, and at 3.53 eV all of them do, a spread of 0.26 eV. The first polarisation lies along b and the last at 50° from a, 90° apart.", "Up to 10 eV, the mean ε₂, smoothed by 0.1 eV, has peaks of 6.1 at 3.9 eV, 6.5 at 5.1 eV and 5.8 at 6.6 eV.", "Sunlight (AM1.5G) offers 2.1 mA/cm² above the band gap of 2.96 eV, of which a film 500 nm thick on a mirror, with no reflection at its front, absorbs 1.0 by direct transitions. With only the radiative loss of a perfect absorber with that gap, a film's efficiency would be 2.3%."]}, "run_times": {"this_property": ["HSE06 single point with band energies (14 atoms, 24 k-points, bands at 6 k-points): 23 s on 16 vCPUs (Intel Xeon).", "r²SCAN+rVV10 single point with independent-particle optics (14 atoms, 48 k-points, 24-point k-mesh for the optics, 146 bands, k·p interpolation between the k-points): 70 s on 4 vCPUs (Intel Xeon).", "r²SCAN+rVV10 single point with independent-particle optics (14 atoms, 48 k-points, 1 k-point for the optics, 46 empty bands): 38 s on 4 vCPUs (Intel Xeon).", "Together these used 13 vCPU-minutes."]}}